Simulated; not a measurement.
{"formula": "HfO2", "space_group": "Pca2_1", "property": "point defect", "of": {"defect": "K on Hf's site"}, "method": {"name": "r²SCAN supercell at one k-point, searched from several starting structures in PBEsol, relaxed in VASP, given its energies by single points in our DFT code, corrected for its size, and set against HSE06's band edges, with VASP's changes of energy in a larger supercell of 192 atoms", "program": "VASP 6.6.1 for the supercells' structures, with our DFT code for their energies, our DFT code for the band edges and the permittivity, and pydefect 0.10.1 for the correction", "known_error": "This sort of defect wasn't checked systematically, but donors' levels deeper than 0.1 eV were 0.4 eV from measured ones on average, and anion vacancies' 0.6 eV, and localised holes were up to 0.8 eV too deep; formation energies were 0.5 eV off for Schottky and Frenkel pairs, nearly all in halides, and a like calculation of neutral oxygen vacancies was 0.8 eV off; those tests had no larger supercell. All those tests but the oxygen vacancies' had VASP's energies for the supercells, and not our DFT code's. The cells weren't relaxed again in our DFT code, which would usually change the energies only slightly. A capture's relaxation and emission peak are more sensitive to that."}, "notes": ["Charges from +3 to −3 were calculated, in a supercell of 96 atoms whose images lie 10.5 Å apart. There, at one mean-value k-point, away from Γ, VASP relaxed 81 defect structures with PBEsol, and then, with r²SCAN, the best at each charge that the defect held. A relaxation stops, often at its first step in the second functional, once it is predicted to gain under 4 meV more in the first or 8 meV in the second, and that gain is counted. One that runs out of steps may have up to 50 meV left. The size correction (after Kumagai and Oba) uses a static permittivity of 19 to 24 by axis.", "The remaining notes are on the crystal's structure and ground state.", "The gap in r²SCAN is typically 20 to 30% too narrow, by our tests."], "caution": "Some of these results are doubtful; see the notes after them.", "structure": {"cell": {"a": 5.247, "b": 5.031, "c": 5.06}, "sites": [["Hf", "4a", 0.0325, 0.233, 0], ["O", "4a", 0.133, 0.43, 0.3602], ["O", "4a", 0.2321, 0.9611, 0.7499]], "relaxed_in": "r²SCAN", "starting_structure": "a calculated one from the Materials Project"}, "values": {"host_band_gap_eV": 6.08, "stable_charges": null, "transition_levels": [{"charges": "0/-1", "above_valence_band_eV": null, "below_conduction_band_eV": null}, {"charges": "-1/-2", "above_valence_band_eV": null, "below_conduction_band_eV": null}, {"charges": "-2/-3", "above_valence_band_eV": 1.76, "below_conduction_band_eV": 4.32, "kind": "hole localised at the defect"}], "formation_energy_with_fermi_level_at_valence_band_top_eV": {"0": null, "-1": 7.18, "-2": 8.41, "-3": 10.17}, "formation_energy_with_fermi_level_in_mid_gap_eV": 1.05, "growth_for_these_energies": {"favours_the_defect": "most", "chemical_potentials_from_elements_at_0_K_eV": {"K": -2.26, "Hf": -9.14}, "in_equilibrium_with": ["O₂ gas at 1000 K and 1 bar", "solid K₄Hf₅O₁₂ from the Materials Project"]}, "unpaired_electrons": {"-1": 0, "-2": 1, "-3": 0}, "capture_of_a_carrier": {"charge_before": -2, "captures": "electron", "zero_phonon_line_eV": 4.32, "relaxation_energy_eV": 1.43, "mean_phonon_energy_meV": 63, "huang_rhys_factor": 22.6, "classical_barrier_to_nonradiative_capture_eV": 1.47, "emission_peak_if_radiative_eV": 2.9, "emission_width_at_300_K_eV": 0.77}}, "ground_state": {"method": "r²SCAN", "program": "our DFT code", "energy_above_hull_meV_per_atom": 20, "magnetic_order": "none"}, "notes_on_the_results": {"notes": ["Aligned by the mean electrostatic potential, HSE06's valence-band top lies 0.71 eV below r²SCAN's, and its conduction-band bottom 0.47 eV above r²SCAN's, whose gap is 4.90 eV with the supercell's settings. These values leave out spin–orbit coupling, which narrows the ground state's gap by 0.05 eV. Unless it is said below, a deep level stays put while those edges move, so its depth changes by that edge's shift.", "The formation energies and levels are from single points in our DFT code with r²SCAN, at the same k-point, on the structures that VASP relaxed: the perfect cell's and the defect's at charges of +3, +2, +1, 0, −1, −2 and −3, and also as the trapped hole distorts it. The elements' energies are our DFT code's too, as the chemical potentials are. The structures, the spins, the orbitals that decide which states count, the changes in the larger supercell and the relaxation that follows a capture are VASP's. So are r²SCAN's own gap and band edges above, and the energy by which the perfect crystal traps a carrier, which therefore compares only roughly with the energies here.", "With r²SCAN, VASP also relaxed the states that are stable or nearly so in a larger supercell, of 192 atoms whose images lie 14.3 Å apart, and corrected them likewise. That changed their energies by +0.57 eV at +3, +0.15 eV at +1, −0.04 eV at −1, −0.08 eV at −2, −0.04 eV at −2 with the hole trapped and −0.11 eV at −3. The results include those changes, while the structures, the relaxation that follows a capture and any other state's energy are the first cell's. Counting from the valence-band top, the first cell alone gave (+3/−1) unsettled at 0.79 eV; (−1/−2) unsettled at 1.23 eV; (−2/−3) at 1.83 eV. A still larger cell might move the formation energy by up to as much again, either way.", "The level (0/−1) isn't settled: at a charge of 0, its hole might trap itself in so polar a crystal, and no distortion that would trap it was calculated. Whatever that state's energy, the charges +1 and −1 cross 0.67 eV above the valence-band top and 5.42 eV below the conduction-band bottom, so the acceptor level is at least that deep. The level (−1/−2) isn't settled, since if the localised hole comes out too deep, it comes out too near the valence band. The crossing (−1/−3) doesn't depend on that, and lies 1.50 eV above the valence-band top. At the level (−2/−3) the hole is localised on a pair of O that were 2.38 Å apart. Its energy is taken from the orbital that it empties, in the distorted cell with that orbital filled, since r²SCAN would spread it out, and moves with the valence-band top from r²SCAN to HSE06.", "At a charge of −3, it has 7 O at 2.32 to 2.52 Å, where Hf had 7 O at 2.03 to 2.24 Å. At a charge of −1, it has 8 O at 2.44 to 2.88 Å, where Hf had 7 O at 2.03 to 2.24 Å, and lies 0.5 Å off the site, and one O atom has moved 1.1 Å away from the defect's site, and two O have formed a bond of 1.50 Å. At a charge of +1, it has 8 O at 2.36 to 2.82 Å, where Hf had 7 O at 2.03 to 2.24 Å, and lies 0.4 Å off the site, and one O atom has moved 1.6 Å off its site, and two O have formed a bond of 1.45 Å. At a charge of +3, it has 8 O at 2.45 to 2.88 Å, where Hf had 7 O at 2.03 to 2.24 Å, and lies 0.7 Å off the site, and 3 O atoms have moved 0.9 to 1.1 Å off their sites, and two O have formed a bond of 1.50 Å. At a charge of −2 the defect has the localised hole. It is shared by two O, which close from 2.38 to 2.09 Å and hold 52% and 23% of its orbital.", "At a charge of −2 the defect can capture an electron from the conduction-band bottom, which frees 4.32 eV. The atoms then move, by 3.2 amu^½ Å in mass-weighted distance, and give 1.43 eV to phonons, so the emission peaks at 2.90 eV. Of that relaxation, 0.31 eV is the correction for the cell's size, mostly for the ions' polarisation beyond it. The motion and its forces are only those within the cell. By the forces that set off that motion, the phonons' mean energy is 63 meV, and so the Huang–Rhys factor is 23. That makes the band 0.71 eV wide at half its height in the cold, and 0.77 eV at 300 K. The two states' parabolas cross 1.5 eV up, which is the classical barrier to capture without light. Any error in HSE06's gap passes into these energies. Stiff modes rule the phonons' mean energy, so the Huang–Rhys factor is a lower bound. The electron is taken from its band's edge, though by this method it first traps itself in this crystal, by 0.36 eV, which would lower the zero-phonon line by as much. In our tests in GaN, this method's emission peaks were 0.15 to 0.9 eV too low.", "At a charge of +1 and −1 at least one starting structure didn't settle, or rearranged the whole cell, and is left out.", "These further numbers aren't settled. States at a charge of +2 and 0 aren't counted, since this method can't put a further, loosely held hole on the same footing as the trapped first one. If they are counted, then by r²SCAN's own states, at +3, +2, +1, 0, −1, −2 and −3, without the trapped one, (+3/+2) lies 0.44 eV above the valence-band top, (+2/0) lies 0.53 eV above the valence-band top and (0/−1) lies 1.05 eV above the valence-band top.", "By this method a hole also traps itself in the perfect crystal, by 0.57 eV, so no more than the rest of its depth binds it to the defect. Whether a charge more positive than 0 is stable isn't known, since that turns on an energy that this method can't give.", "These numbers aren't settled, and are only for information. The charges that came out stable are +3, +1, −1, −2 and −3. With the Fermi level at the valence-band top, the formation energy came out at 4.62 eV at a charge of +3, 5.85 eV at +1 and 7.13 eV or less at 0. A bound isn't a run's energy, but that of the next charge with a weakly bound carrier added. Counted from the valence-band top, the runs put the level (+3/+1) at 0.61 eV, the level (+1/−1) at 0.67 eV and the level (−1/−2) at 1.23 eV.", "O₂ is taken as no richer than at 1000 K and 1 bar, and all else is at 0 K. With the Fermi level less than 2.69 eV below the conduction-band bottom its energy is below zero, so it would form until it had pushed the Fermi level back. The supercell's shape and volume were held, and the strain around this K reaches its images, so the formation energies may be too high or too low.", "The charge −2 is stable by only 0.26 eV, which is within this method's error, so it may not be stable at all. This K has no valence electron left to give once the defect's charge is −3, so at −1, +1 and +3 the further holes are on the host's atoms. Only the nearest neighbours are listed, so longer bonds may be left out. HSE06 often makes so wide a gap too narrow, by a few tenths of an eV or, in the widest, by over 2 eV, so levels may lie further from one edge or both than is given, and one just inside the true gap may be missed. The edges' error also passes into the formation energies of charged states, and of those with a shallow or localised carrier.", "This defect has no settled list of stable charges in r²SCAN or HSE06, so the functionals aren't compared on those, or on whether it has donor or acceptor levels. The one level that can be compared is (−1/−3): HSE06 and DD-RSH-CAM put it 28% and 34% of the way up their gaps, and differ by 6% of the gap. Levels that aren't settled in r²SCAN or HSE06 are left out of this comparison, and the functionals may differ more on those. These results aren't independent: each hybrid starts from r²SCAN's structures and spins and tries no other charge, and r²SCAN takes HSE06's band edges. The programs differ too, since r²SCAN's energies are our DFT code's and a hybrid's are VASP's, which can account for part of any disagreement. In r²SCAN, the two programs put this defect's levels up to 0.12 eV apart, or 2.0% of the gap.", "The remaining notes are on the crystal's structure and ground state.", "The crystal lies 20 meV per atom above another structure of this formula, a measured one (COD 1528988) in space group P2_1/c."]}, "run_times": {"this_property": ["Our DFT code, r²SCAN single point, 10 runs: from 13 s (12 atoms, 96 k-points) to 1.9 min (96 atoms, 1 k-point, charged cell) on 4 vCPUs, summing to 9.2 min.", "Our DFT code, HSE06 single point with band energies (12 atoms, 36 k-points, bands at 10 k-points): 60 s on 16 vCPUs (AMD EPYC).", "Our DFT code, r²SCAN single point with band energies, 2 runs (12 atoms, 128 k-points): 17 s (bands at 4 k-points) and 42 s (bands at 18 k-points) on 4 vCPUs.", "Our DFT code, r²SCAN DFPT Γ-point phonons, permittivity and Born charges with their ground state (12 atoms, 96 k-points, further k-points of its own for the field's response): 32 s on 16 vCPUs (AMD EPYC).", "pydefect, finite-size charge corrections, 94 runs: 2 to 4 s each on 4 vCPUs, summing to 4.0 min.", "Its runs, timed or not, include those on the perfect crystal, and any on an element, but not those behind its hull of competing phases."]}}